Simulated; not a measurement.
{"formula": "BiScS3", "space_group": "P2_1/m", "property": "point defect", "of": {"defect": "Fe on Sc's site"}, "method": {"name": "r²SCAN+rVV10 supercell at one k-point, searched from several starting structures in PBEsol, corrected for its size, and set against HSE06's band edges", "program": "VASP 6.6.1, with our DFT code for the band edges and the permittivity, and pydefect 0.10.1 for the correction", "known_error": "Twenty-nine levels of Ti to Cu, nearly all in tetrahedral semiconductors, were 0.2 eV from measured ones on average, but both in gaps of over 3.5 eV were 0.8 too high; formation energies were 0.5 eV off for Schottky and Frenkel pairs, nearly all in halides, and a like calculation of neutral oxygen vacancies was 0.8 eV off."}, "notes": ["Charges from +3 to −3 were calculated, in a supercell of 50 atoms whose images lie 10.0 Å apart. There, at one mean-value k-point, away from Γ, VASP relaxed 35 defect structures with PBEsol, and then, with r²SCAN+rVV10, the best at each charge that the defect held. A relaxation stops, often at its first step in the second functional, once it is predicted to gain under 4 meV more in the first or 8 meV in the second, and that gain is counted. One that runs out of steps may have up to 50 meV left. The size correction (after Kumagai and Oba) uses a static permittivity of 13 to 47 by axis.", "The remaining notes are on the crystal's structure and ground state.", "Without spin–orbit coupling, the gap in r²SCAN+rVV10 of a compound of Pb, Bi or Po can be far wider than the real one, as it is in PbTe and Bi₂Te₃.", "With spin–orbit coupling a gap in r²SCAN+rVV10 is usually too narrow, so it needn't be nearer the real one than the gap without."], "caution": "Some of these results are doubtful; see the notes after them.", "structure": {"cell": {"a": 6.365, "b": 3.831, "c": 10.6, "beta": 103.85}, "sites": [["Bi", "2e", 0.1316, 0.25, 0.1599], ["Sc", "2e", 0.2622, 0.25, 0.5174], ["S", "2e", 0.5184, 0.25, 0.3557], ["S", "2e", 0.7262, 0.25, 0.9698], ["S", "2e", 0.9536, 0.25, 0.6301]], "relaxed_in": "r²SCAN+rVV10", "starting_structure": "a calculated one from the Alexandria database"}, "values": {"host_band_gap_eV": 1.81, "stable_charges": [1, 0, -1], "transition_levels": [{"charges": "+1/0", "above_valence_band_eV": 0.12, "below_conduction_band_eV": 1.7}, {"charges": "0/-1", "above_valence_band_eV": 0.91, "below_conduction_band_eV": 0.9}], "formation_energy_with_fermi_level_at_valence_band_top_eV": {"+2": 0.6, "+1": 0.56, "0": 0.68, "-1": 1.59}, "formation_energy_with_fermi_level_in_mid_gap_eV": 0.68, "growth_for_these_energies": {"favours_the_defect": "most", "chemical_potentials_from_elements_at_0_K_eV": {"Fe": -0.44, "Sc": -4.59}, "in_equilibrium_with": ["the phases into which the crystal would decompose, in its place", "solid Sc₂S₃ from the Materials Project", "solid FeS₂ from the Materials Project", "solid Fe₃S₄ from the Materials Project"]}, "unpaired_electrons": {"+1": null, "0": 5, "-1": 4}, "capture_of_a_carrier": {"charge_before": -1, "captures": "hole", "zero_phonon_line_eV": 0.91, "relaxation_energy_eV": 0.28, "mean_phonon_energy_meV": 30, "huang_rhys_factor": 9.3, "classical_barrier_to_nonradiative_capture_eV": 0.35, "emission_peak_if_radiative_eV": 0.63, "emission_width_at_300_K_eV": 0.3}}, "ground_state": {"method": "r²SCAN+rVV10", "program": "our DFT code", "energy_above_hull_meV_per_atom": 50, "magnetic_order": "none"}, "notes_on_the_results": {"notes": ["Aligned by the mean electrostatic potential, HSE06's valence-band top lies 0.22 eV below r²SCAN+rVV10's, and its conduction-band bottom 0.24 eV above r²SCAN+rVV10's, whose gap is 1.35 eV with the supercell's settings. These values leave out spin–orbit coupling, which narrows the ground state's gap by 0.29 eV. Unless it is said below, a deep level stays put while those edges move, so its depth changes by that edge's shift.", "At a charge of −1, with four unpaired electrons and 92% of the atoms' spin on one Fe, it has 6 S at 2.43 to 2.81 Å, where Sc had 6 S at 2.53 to 2.64 Å. At a charge of 0, with five unpaired electrons and 84% of the atoms' spin on one Fe, it has 6 S at 2.40 to 2.70 Å, where Sc had 6 S at 2.53 to 2.64 Å. At a charge of +1, with four unpaired electrons and 89% of the atoms' spin on one Fe, it has 5 S at 2.33 to 2.38 Å, where Sc had 6 S at 2.53 to 2.64 Å (of which 1 S is now 3.15 Å away).", "These energies put the crystal 50 meV per atom above its competing phases of other formulas, so it is taken as level with them, which narrows the chemical potentials' range or fixes them.", "At a charge of −1 the defect can capture a hole from the valence-band top, which frees 0.91 eV. The atoms then move, by 2.4 amu^½ Å in mass-weighted distance, and give 0.28 eV to phonons, so the emission peaks at 0.63 eV. Of that relaxation, 0.13 eV is the correction for the cell's size, mostly for the ions' polarisation beyond it. The motion and its forces are only those within the cell. By the forces that set off that motion, the phonons' mean energy is 30 meV, and so the Huang–Rhys factor is 9.3. That makes the band 0.22 eV wide at half its height in the cold, and 0.30 eV at 300 K. The two states' parabolas cross 0.35 eV up, which is the classical barrier to capture without light. Any error in HSE06's gap passes into these energies. Stiff modes rule the phonons' mean energy, so the Huang–Rhys factor is a lower bound. This isn't the light of a transition within Fe's own d or f shells, which wasn't calculated. In our tests in GaN, this method's emission peaks were 0.15 to 0.9 eV too low.", "Where Fe has a partly filled d or f shell, its levels are less sure, since r²SCAN misplaces such a shell. The spin isn't settled, since with two unpaired electrons the charge of +1 lies only about 0.14 eV higher than with four.", "With the Fermi level less than 0.22 eV below the conduction-band bottom its energy is below zero, so it would form until it had pushed the Fermi level back.", "At a charge of +2, where it isn't stable, the last carriers may be the band's own, which only so small a cell holds near the defect. The level (+1/0) lies inside r²SCAN's own valence band, and would leave the gap if it moved with that edge to HSE06's. Only the nearest neighbours are listed, so longer bonds may be left out."]}, "run_times": {"this_property": ["Our DFT code, r²SCAN single point, 2 runs (10 atoms): 9 s (36 k-points) and 20 s (150 k-points) on 4 vCPUs (AMD EPYC).", "Our DFT code, r²SCAN single point with band energies (10 atoms, 36 k-points, bands at 101 k-points): 8 s on 16 vCPUs (AMD EPYC).", "Our DFT code, r²SCAN single point with band energies, 2 runs (10 atoms, 36 k-points): 10 s (bands at 24 k-points) and 13 s (bands at 10 k-points) on 4 vCPUs (AMD EPYC).", "Our DFT code, HSE06 single point with band energies (10 atoms, 60 k-points, bands at 1 k-point): 2.0 min on 16 vCPUs (AMD EPYC).", "Our DFT code, r²SCAN single point with band energies (10 atoms, 80 k-points, bands at 4 k-points): 11 s on 4 vCPUs (AMD EPYC).", "Our DFT code, r²SCAN DFPT Γ-point phonons, permittivity and Born charges with their ground state (10 atoms, 60 k-points, further k-points of its own for the field's response): 32 s on 16 vCPUs (AMD EPYC).", "pydefect, finite-size charge corrections, 37 runs: 2 to 3 s each on 4 vCPUs (AMD EPYC), summing to 1.8 min.", "Its runs, timed or not, include those on the perfect crystal, and any on an element, but not those behind its hull of competing phases."]}}